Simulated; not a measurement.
{"formula": "CuMn3O8", "space_group": "R-3m", "property": "Bader charges", "method": {"name": "r²SCAN+U (U = 3 eV on Cu and 1.7 eV on Mn), with Bader's analysis of the density", "program": "our DFT code", "known_error": "In our tests on over 100 crystals, our DFT code's and VASP's mean charges of an element differed by 0.01 e in the median, and by about 0.3 e at most, in perchlorates, where our DFT code's match a calculation with all the electrons."}, "notes": ["Sites are numbered by element in the order of the structure's list, and are given only where an element's atoms differ by 0.05 e or more.", "A Bader charge is not an oxidation state: in a salt it's usually smaller, and in an alloy it also counts how the atoms share the space.", "Our own script averages the atoms' charges, and gives any maximum of the density on a bond between two like atoms of a non-metal or metalloid to those atoms.", "Electrons between the atoms, as in an electride, count as an atom's unless the density has a maximum there.", "The remaining notes are on the crystal's structure and ground state.", "r²SCAN+U can choose the wrong magnetic order, or give one to a crystal that really has none."], "caution": "The crystal's structure or ground state is in some doubt; see the notes after the results.", "structure": {"cell": {"a": 5.685, "c": 14.115}, "sites": [["Cu", "3a", 0, 0, 0], ["Mn", "9d", 0.5, 0, 0.5], ["O", "6c", 0, 0, 0.2356], ["O", "18h", 0.1491, 0.8509, 0.0904]], "relaxed_in": "r²SCAN+U (U = 3 eV on Cu and 1.7 eV on Mn)", "starting_structure": "a calculated one from the Alexandria database"}, "values": {"mean_charges_e": {"Cu": 1.41, "Mn": 1.99, "O": -0.92}, "charges_of_unlike_sites_e": {"O1": -0.99, "O2": -0.9}, "mean_basin_volumes_Å3": {"Cu": 7.5, "Mn": 6.7, "O": 13.0}}, "ground_state": {"method": "r²SCAN+U", "program": "our DFT code", "energy_above_hull_meV_per_atom": 176, "magnetic_order": "antiferromagnetic"}, "notes_on_the_results": {"notes": ["The remaining notes are on the crystal's structure and ground state.", "Another structure of this formula, one from the Materials Project in space group R-3m too but with its atoms arranged differently, lies 6 meV per atom below the crystal.", "In its magnetic order, a distortion strains the crystal by up to 1.2% and shifts atoms by up to 0.05 Å, which is averaged out in the structure that is given.", "The crystal comes out as a metal with its U, which suits insulators: a U favours moments, and an order of charges or orbitals that would open a gap can be missed."]}, "run_times": {"this_property": ["Our DFT code, r²SCAN+U single point with Bader charges (24 atoms, 392 k-points, spin-polarised): 3.3 min on 16 vCPUs (AMD EPYC)."]}}